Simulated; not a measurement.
{"formula": "CuCrV4O12", "space_group": "C2", "property": "magnetocrystalline anisotropy and orbital moments", "method": {"name": "r²SCAN with spin–orbit coupling, in the projected form, by second variation", "program": "dft", "known_error": "On insulators with first-row d³ or high-spin d⁵ ions in our tests, it missed the measured anisotropy by up to 0.35 meV per magnetic atom. On eight of those in the DFT code, second variation missed by up to 0.13 meV, which was half of that crystal's measured value, and gave the wrong sign for one with a tiny anisotropy. r²SCAN has no unique form for spins that can tilt. On 60 random magnets with small cells, in the DFT code but with older PAW data and coarser k-meshes, the spin–orbit part in its multicollinear form, which we trust less, differed from the projected form's by a median of 21%, and had the other sign for 6. In the projected form, second variation came within 10% of self-consistent runs for 56 of the 58 of those that had both."}, "notes": ["These values belong to the calculated collinear order, which may well not be the real one, and another order would have others.", "The anisotropy is for 0 K, and includes the dipolar energy. We haven't tested the orbital moments against measurements.", "An element's sites are numbered as they come in the structure.", "The remaining notes are on the crystal's structure and ground state.", "r²SCAN binds monovalent Cu in oxides too weakly against divalent Cu and the metal, by about 0.1 eV for each Cu atom in our test against measurement. So it makes Cu₂O unstable against CuO and Cu, though the real one is stable.", "In our tests on oxides, the gap in r²SCAN with a U missed measured ones by 0.5 eV on average, and was about as often too wide as too narrow.", "r²SCAN+U can choose the wrong magnetic order, or give one to a crystal that really has none."], "caution": "Some of these results are doubtful; see the notes after them.", "values": {"anisotropy_constant_MJ_per_m3": 0.0047, "anisotropy_energy_meV_per_magnetic_atom": 0.0068, "easy_axis": "[−0.13 0 1]", "hard_axis": "[1 0 0.89]", "direction_is_clear_of_the_known_error": false, "spin_magnetisation_T": 0.15, "orbital_moments_μB": {"spins along [−0.13 0 1]": {"Cu": 0.005, "Cr": -0.028, "V2": -0.001}, "spins along b": {"Cu": 0.003, "Cr": -0.028, "V2": -0.002}}}, "structure": {"cell": {"a": 9.846, "b": 8.798, "c": 5.788, "beta": 110.06}, "sites": [["Cu", "2a", 0, 0.0016, 0], ["Cr", "2b", 0, 0.1724, 0.5], ["V", "4c", 0.1987, 0.5019, 0.4851], ["V", "4c", 0.208, 0.6852, 0.0015], ["O", "4c", 0.1083, 0.1688, 0.8624], ["O", "4c", 0.1198, 0.0089, 0.4262], ["O", "4c", 0.1302, 0.5874, 0.195], ["O", "4c", 0.1377, 0.323, 0.4676], ["O", "4c", 0.1474, 0.6077, 0.6985], ["O", "4c", 0.1561, 0.8627, 0.9869]], "relaxed_in": "r²SCAN+U (U = 1 eV on Cr and 1 eV on V)", "starting_structure": "a calculated one from the Alexandria database"}, "ground_state": {"method": "r²SCAN+U", "program": "dft", "energy_above_hull_meV_per_atom": 25, "magnetic_order": "ferromagnetic", "kind_of_order_is_decided_in_this_method": false}, "notes_on_the_results": {"notes": ["Spin–orbit coupling is added to the collinear state by second variation. In r²SCAN the spin moments within atomic spheres are Cu −0.04, Cr 2.33, V1 0.06, V2 0.03 μB. This calculation leaves out the U, so its moments and gap differ from the ground state's. Without spin–orbit coupling, and on a rough k-mesh, the gap is about 0.6 eV.", "The easiest direction comes out as [−0.13 0 1]. Spins along b cost 0.0068 meV per magnetic atom more, and along [1 0 0.89], the hardest, 0.0397. The barrier between the first two is K = 0.0047 MJ/m³, to within about 0.0007 from the k-points and their smearing. K is less than semilocal functionals usually miss by in an insulator, so which direction is easier isn't settled.", "In meV per magnetic atom, the energy along b less that along [−0.13 0 1] is made of +0.0058 from spin–orbit coupling in second variation and +0.0011 from the dipolar fields between the atoms (without a sample's shape). Half the change in each element's spin–orbit energy is Cu +0.0069, Cr −0.0029, V +0.0052, O −0.0032. That splits what two elements cause together equally between them, and would add up to the first part if second order were exact.", "Orbital moments are means over a site's atoms, projected on orthogonalised (Löwdin) atomic orbitals, in second variation, and positive where parallel to the atom's spin.", "The anisotropy field 2|K|/M would be 0.079 T and the hardness 0.52, but no field, magnetic hardness or energy product is given as a value, since K's sign isn't settled.", "The dipolar part is summed over the spin density of the run without spin–orbit coupling. It leaves out each atom's field on itself, taking an atom to be all the points that lie nearest to it. With touching spheres as the atoms, it would be +0.0006 meV per magnetic atom, in place of +0.0011.", "In its projected form, r²SCAN sees the spin density only along the direction that is being tested, so a tilt of the spins away from that direction has no exchange field.", "The finest k-mesh has 600 points, with a smearing of 0.05 eV. The directions are compared by their free energies at that smearing. The PAW data and the cutoff, of 594 eV, are the defaults of the DFT code.", "The remaining notes are on the crystal's structure and ground state.", "The magnetic order is undecided, since the lowest states are too close to rank with confidence.", "The gap depends on the order: in r²SCAN+U and on the same k-points, another state, with opposed spins and no net moment, has a gap that is 0.11 eV wider."]}, "run_times": {"this_property": ["r²SCAN single point (18 atoms, 75 k-points, spin-polarised): 77 s on 4 vCPUs (Intel Xeon).", "NumPy and SciPy, dipolar sum over the spin density: 20 s on 4 vCPUs (Intel Xeon).", "r²SCAN single point with force-theorem magnetic anisotropy, continued from the converged state (18 atoms, 75 k-points, 600-point k-mesh for the non-self-consistent bands, spin-polarised): 10 min on 4 vCPUs (Intel Xeon).", "Together these used 48 vCPU-minutes."]}}